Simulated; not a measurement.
{"formula": "Mn2OF3", "space_group": "C2/m", "property": "electric field gradients and quadrupole couplings", "method": {"name": "r²SCAN+U (U = 1.7 eV on Mn)", "program": "dft", "known_error": "In our tests on 74 crystals, none a known magnet or with a U, 83 quadrupole couplings lay typically 10% from the measured ones, but small ones can be far off, and in four salts with nearly degenerate d orbitals Fe's Mössbauer splittings were mostly 1.6 to 3 times too large."}, "notes": ["The gradients are for atoms at rest. Vzz is the tensor's principal value of largest size. A coupling is the size of eQVzz/h, for the isotope's tabulated quadrupole moment Q (Stone, IAEA, INDC(NDS)-0833, 2021). A site's number counts its element's sites in the structure's order.", "The remaining notes are on the crystal's structure and ground state.", "r²SCAN+U can choose the wrong magnetic order, or give one to a crystal that really has none."], "caution": "Some of these results are doubtful; see the notes after them.", "structure": {"cell": {"a": 9.223, "b": 6.745, "c": 9.344, "beta": 94.65}, "sites": [["Mn", "2a", 0, 0, 0], ["Mn", "2d", 0, 0.5, 0.5], ["Mn", "4i", 0.1469, 0, 0.617], ["Mn", "4i", 0.2443, 0, 0.2645], ["Mn", "4i", 0.3884, 0, 0.8938], ["O", "4g", 0, 0.3139, 0], ["O", "4i", 0.2939, 0, 0.4742], ["F", "4h", 0, 0.1956, 0.5], ["F", "4i", 0.0147, 0, 0.2362], ["F", "4i", 0.2236, 0, 0.0438], ["F", "4i", 0.474, 0, 0.2806], ["F", "8j", 0.2323, 0.3122, 0.2308]], "relaxed_in": "r²SCAN+U (U = 1.7 eV on Mn)", "starting_structure": "a calculated one from the Materials Project"}, "values": {"sites": {"Mn1": {"Vzz_1e21_V_per_m2": 3.98, "asymmetry": 0.21, "Vzz_axis": "at 83° to its shortest bond (to F)", "isotope": "55Mn", "quadrupole_coupling_size_MHz": 31.8, "highest_NQR_line_MHz": 9.45}, "Mn2": {"Vzz_1e21_V_per_m2": 2.01, "asymmetry": 0.57, "Vzz_axis": "at 58° to its shortest bond (to O)", "isotope": "55Mn", "quadrupole_coupling_size_MHz": 16.0, "highest_NQR_line_MHz": 4.55}, "Mn3": {"Vzz_1e21_V_per_m2": 3.54, "asymmetry": 0.96, "isotope": "55Mn", "quadrupole_coupling_size_MHz": 28.3, "highest_NQR_line_MHz": 7.53}, "Mn4": {"Vzz_1e21_V_per_m2": -3.41, "asymmetry": 0.17, "isotope": "55Mn", "quadrupole_coupling_size_MHz": 27.2, "highest_NQR_line_MHz": 8.12}, "Mn5": {"Vzz_1e21_V_per_m2": 4.55, "asymmetry": 0.91, "Vzz_axis": "along b", "isotope": "55Mn", "quadrupole_coupling_size_MHz": 36.3, "highest_NQR_line_MHz": 9.75}, "O1": {"Vzz_1e21_V_per_m2": -8.85, "asymmetry": 0.23, "isotope": "17O", "quadrupole_coupling_size_MHz": 5.48, "highest_NQR_line_MHz": 1.63}, "O2": {"Vzz_1e21_V_per_m2": -8.93, "asymmetry": 0.12, "isotope": "17O", "quadrupole_coupling_size_MHz": 5.53, "highest_NQR_line_MHz": 1.65}, "F1": {"Vzz_1e21_V_per_m2": -6.94, "asymmetry": 0.55}, "F2": {"Vzz_1e21_V_per_m2": -6.76, "asymmetry": 0.7}, "F3": {"Vzz_1e21_V_per_m2": -7.14, "asymmetry": 0.44}, "F4": {"Vzz_1e21_V_per_m2": -6.42, "asymmetry": 0.31}, "F5": {"Vzz_1e21_V_per_m2": -7.28, "asymmetry": 0.8}}}, "ground_state": {"method": "r²SCAN+U", "program": "dft", "energy_above_hull_meV_per_atom": 47, "magnetic_order": "ferrimagnetic", "kind_of_order_is_decided_in_this_method": false}, "notes_on_the_results": {"notes": ["By Löwdin's projections, Mn1's d orbitals hold 5.15 electrons, and dxy + dx²−y² − (dxz + dyz)/2 − dz² is 0.00, with z along the axis of Vzz; Mn3's d orbitals hold 5.12 electrons, and dxy + dx²−y² − (dxz + dyz)/2 − dz² is −0.04, with z along the axis of Vzz; Mn5's d orbitals hold 5.01 electrons, and dxy + dx²−y² − (dxz + dyz)/2 − dz² is +0.22, with z along the axis of Vzz. These counts move charge from anions to cations, so they compare only between sites with like neighbours, and to about 0.03 electron. A positive imbalance makes Vzz more positive, but uneven p orbitals, which aren't counted, often outweigh it.", "At O1, O2, F1, F2, F3, F4 and F5, a coarser mesh of k-points may change the gradient by up to a quarter, or by 0.04 × 10²¹ V/m² where it is small.", "The gradients are those of the magnetic state, whose order, uneven filling of the orbitals or slight distortion can give a site a gradient or an asymmetry that the structure's symmetry forbids. Where it makes a site's atoms differ, the largest is given. Vzz runs from −3.41 to −2.86 at Mn4 and from +3.76 to +4.55 at Mn5. An NQR line leaves out the hyperfine field of that order, which would split it.", "Where the asymmetry is near 1, Vzz's sign and axis say little.", "The remaining notes are on the crystal's structure and ground state.", "Another structure of this formula, one from the Materials Project in space group Imma, lies 16 meV per atom below the crystal.", "The magnetic order is undecided, since the lowest states are too close to rank with confidence.", "In its magnetic order, a distortion shifts atoms by up to 0.02 Å, which is averaged out in the structure that is given.", "The electrons with a U may settle in several states, and this is the lowest that a search found in this cell.", "The ground state's Fermi level lies about 0.2 eV below a gap of about 0.6 eV, with 1 hole between them for every 24 atoms.", "The crystal comes out as a metal with its U, which suits insulators: a U favours moments, and an order of charges or orbitals that would open a gap can be missed."]}, "run_times": {"this_property": ["r²SCAN+U single point with electric field gradients, 2 runs (24 atoms, spin-polarised): 6.5 min (324 k-points) and 8.5 min (720 k-points) on 16 vCPUs (Intel Xeon).", "r²SCAN+U single point (24 atoms, 384 k-points, spin-polarised): 3.8 min on 16 vCPUs (Intel Xeon).", "Together these used 5.0 vCPU-hours."]}}